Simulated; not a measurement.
{"formula": "CaSnO3", "space_group": "P2_1/c", "property": "orbital make-up of the electronic states", "method": {"name": "r²SCAN, with Löwdin's projections of the states", "program": "our DFT code", "known_error": "In our tests on 61 crystals, our DFT code and VASP agreed within 0.05 eV on a centre and 1 point on a share nine times in ten, but another choice of orbitals often changes a share by 10 to 60% of itself, and typically moves a centre by 0.1 eV, or by 0.3 for an early metal's d and 0.7 for a metal's p."}, "notes": ["Our DFT code projects the states on free atoms' orbitals, made orthogonal by Löwdin's method, and our own script averages over energy, so counts and shares are approximate.", "A shell's centre is the mean energy of the middle 80% of its filled states, over all its element's atoms, and its marks are the means around their 10% and 90% points. Its count includes its share of the bonds, so a formally empty shell has one too.", "What a shell has below the lowest energy that is counted, as in the 2s bands of N, O and F, is left out, so its count can be short.", "Energies are from the valence-band top, and states are counted down to −12 eV, or −17 for Sn 5s. A shell may have gaps between its marks, so its centre is a mean and needn't be a level. Weight in a distant band can pull a mark far out, and the centre too.", "The shares of the highest filled and the lowest empty state are means over any states that are degenerate with them. Those within 0.3 eV can differ, since a flatter band nearby can outweigh that state.", "The empty d shell of Ca is projected on for the shares, and not for the counts.", "The d shell of Ca is wide enough to take in part of the neighbours' states, so its weight in the filled states can be too high.", "These states are calculated without spin–orbit coupling, which would split Sn 5p.", "The remaining notes are on the crystal's structure and ground state.", "The gap in r²SCAN is typically 20 to 30% too narrow, by our tests."], "caution": "Some of these results are doubtful; see the notes after them.", "structure": {"cell": {"a": 6.433, "b": 5.499, "c": 7.324, "beta": 95.78}, "sites": [["Ca", "4e", 0.1122, 0.2317, 0.1638], ["Sn", "4e", 0.406, 0.7376, 0.0757], ["O", "4e", 0.1118, 0.68, 0.6114], ["O", "4e", 0.3054, 0.0868, 0.4498], ["O", "4e", 0.4322, 0.5606, 0.3319]], "relaxed_in": "r²SCAN", "starting_structure": "a calculated one from the Alexandria database"}, "values": {"filled_shells": {"Sn 5s": {"electrons_per_atom": 0.7, "centre_eV": -6.04, "lower_mark_eV": -9.9, "upper_mark_eV": -4.2}, "Sn 5p": {"electrons_per_atom": 0.9, "centre_eV": -3.34, "lower_mark_eV": -4.6, "upper_mark_eV": -1.8}, "O 2p": {"electrons_per_atom": 5.1, "centre_eV": -1.7, "lower_mark_eV": -4.5, "upper_mark_eV": -0.3}}, "shares_within_0.3_eV_of_the_valence_band_top_percent": {"O 2p": 95, "Ca 3d": 2, "the rest": 2}, "shares_within_0.3_eV_of_the_conduction_band_bottom_percent": {"Sn 5s": 30, "O 2p": 19, "Sn 5p": 1, "Ca 3d": 1, "the rest": 49}, "shares_of_the_highest_filled_state_percent": {"O 2p": 96, "Ca 3d": 1, "the rest": 2}, "shares_of_the_lowest_empty_state_percent": {"Sn 5s": 29, "O 2p": 15, "Sn 5p": 1, "the rest": 54}}, "ground_state": {"method": "r²SCAN", "program": "our DFT code", "energy_above_hull_meV_per_atom": 52, "magnetic_order": "none"}, "notes_on_the_results": {"notes": ["The rest of the states lies in shells that aren't named, such as most elements' outer s, or in no orbital, as between the atoms. At the conduction-band bottom it is so large that the named shells are a poor description. Most metals' empty p shells aren't projected on, so their neighbours' counts and shares take in part of that weight.", "The remaining notes are on the crystal's structure and ground state.", "The crystal lies 52 meV per atom above another structure of this formula, a measured one (COD 9015404) in space group Pnma."]}, "run_times": {"this_property": ["Our DFT code, r²SCAN single point with density of states, 2 runs (20 atoms, 80 k-points, 720-point k-mesh for the density of states): 28 to 32 s each on 16 vCPUs (AMD EPYC).", "Of these, the runs added for the analysis of the shells (methods run: r²SCAN) used 7.5 vCPU-minutes.", "Of these, the runs added for the analysis of the band edges (methods run: r²SCAN) used 8.5 vCPU-minutes.", "A calculation may also rest on runs that weren't added for it."]}}